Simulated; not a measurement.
{"material": "amorphous Y₀.₈Sc₀.₂O₀.₉₁N₀.₃₉ on 4H-SiC", "family": "amorphous insulators on GaN and silicon carbide", "design": {"channel": "4H-SiC", "host": "Y", "guest": "Sc", "share": 0.2, "nitrogen": 0.3}, "what": "one periodic stack of partly crystallised Y₀.₈Sc₀.₂O₀.₉₁N₀.₃₉ and 4H-SiC(0001), with two interfaces", "formula": "Sc8Y33C120H24N19O45Si120", "method": "Quenched from the melt with the learned potential PET-MAD, and partly relaxed in r²SCAN with the channel's inner planes held. The barriers use this stack's line-up, HSE06 edges for the channel, and dielectric-dependent PBE0 edges for the vibrating glass. The channel is two mirrored halves, whose backs are capped with hydrogen and face each other across a gap.", "check_against_measurements": {"summary": "Barriers for holes were compared with 18 photoemission values from three groups, mostly of simple oxides on GaN. A change of insulator within one group's values was 0.63 eV off, against 1.03 eV for predicting no change, but among the metal oxides alone it was hardly better than predicting no change. Barriers for electrons failed the same check (1.6 eV off, no better than no change), and oxynitrides, the interface's own dipole and the other properties are unchecked.", "properties": {"barrier for holes": {"bar": "missed, with an error in a change of 0.63 eV, where 0.5 was allowed and predicting no change gives 1.03", "least_change_taken_as_resolved": "0.65 eV"}}, "failed": {"barrier for electrons": "an error in a change of 1.63 eV, against a bar of 0.50 and 1.60 for predicting no change"}}, "known_limit": "Against 12 measured cases on GaN and SiC, ten of this method's conduction edges were within about 0.8 eV, as often high as low. MgO's was about 3 eV too low, and that of an oxide of Al and Ti 1.5 eV too high. So a change in the barrier for electrons between insulators was no better than predicting none.", "caveats": ["By our own rule, a cell is partly crystallised if its cations' strongest Bragg peak is over half a perfect crystal's. Glassy ones have 0.15 to 0.4 of it, and some lie between.", "The hybrid's gaps of these glasses can miss those of real films by about 2 eV either way. Silica's is 9.9 eV against a measured 8.9 (Afanas'ev and Stesmans, 2000), and MgO's barriers on GaN are 2.3 eV for holes and 0.1 for electrons, against a measured 1.2 and 2.8 (Supardan and colleagues, 2019)."], "quench_ps": 13.8, "partly_crystallised": true, "strongest_bragg_peak_of_the_cations": 0.506, "barriers_ev": {"electrons": -0.015, "holes": 0.445}, "r2scan_gap_at_one_k_point_ev": 0.427, "largest_force_left_ev_angstrom": 0.403, "structure_from_learned_potential": {"lattice_angstrom": [[9.228, 5.328, 0.0], [-9.228, 5.328, 0.0], [0.0, 0.0, 46.665]], "sites_fractional": [["Si", 0.001, 0.5136, 0.5875], ["Si", 0.1724, 0.8374, 0.5808], ["Si", 0.9935, 0.0014, 0.5869], ["Si", 0.1617, 0.3485, 0.5907], ["Si", 0.3368, 0.6756, 0.5886], ["Si", 0.3158, 0.1552, 0.5884], ["Si", 0.4981, 0.4975, 0.5907], ["Si", 0.6603, 0.8348, 0.5884], ["Si", 0.501, 0.0112, 0.586], ["Si", 0.6726, 0.3383, 0.5885], ["Si", 0.8343, 0.6727, 0.5864], ["Si", 0.8312, 0.1647, 0.5874], ["C", 0.1697, 0.6683, 0.5726], ["C", 0.3344, 0.0046, 0.5712], ["C", 0.159, 0.1737, 0.575], ["C", 0.3345, 0.5056, 0.5755], ["C", 0.4991, 0.8403, 0.5738], ["C", 0.4961, 0.3282, 0.5763], ["C", 0.664, 0.6683, 0.5749], ["C", 0.8284, 0.9987, 0.5734], ["C", 0.6705, 0.1728, 0.5734], ["C", 0.8326, 0.5062, 0.5734], ["C", 0.002, 0.8387, 0.5729], ["C", 0.9948, 0.3395, 0.5749], ["Si", 0.1675, 0.6662, 0.5325], ["Si", 0.3339, 0.0012, 0.5319], ["Si", 0.1655, 0.169, 0.5342], ["Si", 0.3336, 0.5006, 0.5345], ["Si", 0.4999, 0.8341, 0.5335], ["Si", 0.499, 0.3322, 0.5347], ["Si", 0.6654, 0.6664, 0.534], ["Si", 0.8324, 0.9999, 0.5333], ["Si", 0.6677, 0.1682, 0.5333], ["Si", 0.8325, 0.5003, 0.5332], ["Si", 0.0003, 0.8345, 0.5325], ["Si", 0.9992, 0.3343, 0.5341], ["C", 0.1667, 0.5, 0.5199], ["C", 0.3333, 0.8333, 0.5199], ["C", 0.1667, 1.0, 0.5199], ["C", 0.3333, 0.3333, 0.5199], ["C", 0.5, 0.6667, 0.5199], ["C", 0.5, 0.1667, 0.5199], ["C", 0.6667, 0.5, 0.5199], ["C", 0.8333, 0.8333, 0.5199], ["C", 0.6667, 1.0, 0.5199], ["C", 0.8333, 0.3333, 0.5199], ["C", 0.0, 0.6667, 0.5199], ["C", 0.0, 0.1667, 0.5199], ["Si", 0.1667, 0.5, 0.4793], ["Si", 0.3333, 0.8333, 0.4793], ["Si", 0.1667, 1.0, 0.4793], ["Si", 0.3333, 0.3333, 0.4793], ["Si", 0.5, 0.6667, 0.4793], ["Si", 0.5, 0.1667, 0.4793], ["Si", 0.6667, 0.5, 0.4793], ["Si", 0.8333, 0.8333, 0.4793], ["Si", 0.6667, 1.0, 0.4793], ["Si", 0.8333, 0.3333, 0.4793], ["Si", 0.0, 0.6667, 0.4793], ["Si", 0.0, 0.1667, 0.4793], ["C", 0.1667, 0.6667, 0.4658], ["C", 0.3333, 0.0, 0.4658], ["C", 0.1667, 0.1667, 0.4658], ["C", 0.3333, 0.5, 0.4658], ["C", 0.5, 0.8333, 0.4658], ["C", 0.5, 0.3333, 0.4658], ["C", 0.6667, 0.6667, 0.4658], ["C", 0.8333, 0.0, 0.4658], ["C", 0.6667, 0.1667, 0.4658], ["C", 0.8333, 0.5, 0.4658], ["C", 0.0, 0.8333, 0.4658], ["C", 0.0, 0.3333, 0.4658], ["Si", 0.1667, 0.6667, 0.4254], ["Si", 0.3333, 0.0, 0.4254], ["Si", 0.1667, 0.1667, 0.4254], ["Si", 0.3333, 0.5, 0.4254], ["Si", 0.5, 0.8333, 0.4254], ["Si", 0.5, 0.3333, 0.4254], ["Si", 0.6667, 0.6667, 0.4254], ["Si", 0.8333, 0.0, 0.4254], ["Si", 0.6667, 0.1667, 0.4254], ["Si", 0.8333, 0.5, 0.4254], ["Si", 0.0, 0.8333, 0.4254], ["Si", 0.0, 0.3333, 0.4254], ["C", 1.0, 0.5, 0.412], ["C", 0.1667, 0.8333, 0.412], ["C", 0.0, 0.0, 0.412], ["C", 0.1667, 0.3333, 0.412], ["C", 0.3333, 0.6667, 0.412], ["C", 0.3333, 0.1667, 0.412], ["C", 0.5, 0.5, 0.412], ["C", 0.6667, 0.8333, 0.412], ["C", 0.5, 1.0, 0.412], ["C", 0.6667, 0.3333, 0.412], ["C", 0.8333, 0.6667, 0.412], ["C", 0.8333, 0.1667, 0.412], ["Si", 1.0, 0.5, 0.3714], ["Si", 0.1667, 0.8333, 0.3714], ["Si", 0.0, 0.0, 0.3714], ["Si", 0.1667, 0.3333, 0.3714], ["Si", 0.3333, 0.6667, 0.3714], ["Si", 0.3333, 0.1667, 0.3714], ["Si", 0.5, 0.5, 0.3714], ["Si", 0.6667, 0.8333, 0.3714], ["Si", 0.5, 1.0, 0.3714], ["Si", 0.6667, 0.3333, 0.3714], ["Si", 0.8333, 0.6667, 0.3714], ["Si", 0.8333, 0.1667, 0.3714], ["C", 0.1667, 0.6667, 0.3579], ["C", 0.3333, 0.0, 0.3579], ["C", 0.1667, 0.1667, 0.3579], ["C", 0.3333, 0.5, 0.3579], ["C", 0.5, 0.8333, 0.3579], ["C", 0.5, 0.3333, 0.3579], ["C", 0.6667, 0.6667, 0.3579], ["C", 0.8333, 0.0, 0.3579], ["C", 0.6667, 0.1667, 0.3579], ["C", 0.8333, 0.5, 0.3579], ["C", 0.0, 0.8333, 0.3579], ["C", 0.0, 0.3333, 0.3579], ["H", 0.1667, 0.6667, 0.335], ["H", 0.3333, 0.0, 0.335], ["H", 0.1667, 0.1667, 0.335], ["H", 0.3333, 0.5, 0.335], ["H", 0.5, 0.8333, 0.335], ["H", 0.5, 0.3333, 0.335], ["H", 0.6667, 0.6667, 0.335], ["H", 0.8333, 0.0, 0.335], ["H", 0.6667, 0.1667, 0.335], ["H", 0.8333, 0.5, 0.335], ["H", 0.0, 0.8333, 0.335], ["H", 0.0, 0.3333, 0.335], ["Si", 0.0053, 0.5027, 0.0002], ["Si", 0.1694, 0.8361, 0.9986], ["Si", 0.003, 0.0013, 0.0082], ["Si", 0.1581, 0.3209, 0.9973], ["Si", 0.3316, 0.6644, 0.0001], ["Si", 0.3406, 0.169, 0.9977], ["Si", 0.4966, 0.5081, 0.0003], ["Si", 0.685, 0.8433, 0.0004], ["Si", 0.5045, 0.9918, 0.9943], ["Si", 0.6626, 0.3296, 0.0007], ["Si", 0.8242, 0.6537, 0.998], ["Si", 0.8309, 0.1774, 0.002], ["C", 0.1685, 0.6711, 0.0133], ["C", 0.3382, 0.0005, 0.011], ["C", 0.1725, 0.1656, 0.0133], ["C", 0.3244, 0.4937, 0.0129], ["C", 0.5064, 0.8303, 0.0119], ["C", 0.4997, 0.3386, 0.0127], ["C", 0.6692, 0.6695, 0.0136], ["C", 0.8407, 0.0113, 0.0147], ["C", 0.6591, 0.1617, 0.0138], ["C", 0.8342, 0.4959, 0.0135], ["C", 0.9965, 0.8289, 0.0118], ["C", 0.003, 0.3357, 0.0139], ["Si", 0.1674, 0.6678, 0.0539], ["Si", 0.3355, 0.0002, 0.0525], ["Si", 0.1689, 0.1677, 0.0545], ["Si", 0.3312, 0.4987, 0.0535], ["Si", 0.5011, 0.8329, 0.053], ["Si", 0.4999, 0.3342, 0.0535], ["Si", 0.6664, 0.6665, 0.0539], ["Si", 0.8336, 0.0019, 0.0553], ["Si", 0.6642, 0.1653, 0.0538], ["Si", 0.8333, 0.499, 0.0537], ["Si", 0.9994, 0.8316, 0.0542], ["Si", 0.001, 0.3345, 0.054], ["C", 0.1667, 0.5, 0.0673], ["C", 0.3333, 0.8333, 0.0673], ["C", 0.1667, 1.0, 0.0673], ["C", 0.3333, 0.3333, 0.0673], ["C", 0.5, 0.6667, 0.0673], ["C", 0.5, 0.1667, 0.0673], ["C", 0.6667, 0.5, 0.0673], ["C", 0.8333, 0.8333, 0.0673], ["C", 0.6667, 1.0, 0.0673], ["C", 0.8333, 0.3333, 0.0673], ["C", 0.0, 0.6667, 0.0673], ["C", 0.0, 0.1667, 0.0673], ["Si", 0.1667, 0.5, 0.1079], ["Si", 0.3333, 0.8333, 0.1079], ["Si", 0.1667, 1.0, 0.1079], ["Si", 0.3333, 0.3333, 0.1079], ["Si", 0.5, 0.6667, 0.1079], ["Si", 0.5, 0.1667, 0.1079], ["Si", 0.6667, 0.5, 0.1079], ["Si", 0.8333, 0.8333, 0.1079], ["Si", 0.6667, 1.0, 0.1079], ["Si", 0.8333, 0.3333, 0.1079], ["Si", 0.0, 0.6667, 0.1079], ["Si", 0.0, 0.1667, 0.1079], ["C", 0.1667, 0.6667, 0.1214], ["C", 0.3333, 0.0, 0.1214], ["C", 0.1667, 0.1667, 0.1214], ["C", 0.3333, 0.5, 0.1214], ["C", 0.5, 0.8333, 0.1214], ["C", 0.5, 0.3333, 0.1214], ["C", 0.6667, 0.6667, 0.1214], ["C", 0.8333, 0.0, 0.1214], ["C", 0.6667, 0.1667, 0.1214], ["C", 0.8333, 0.5, 0.1214], ["C", 0.0, 0.8333, 0.1214], ["C", 0.0, 0.3333, 0.1214], ["Si", 0.1667, 0.6667, 0.1619], ["Si", 0.3333, 0.0, 0.1619], ["Si", 0.1667, 0.1667, 0.1619], ["Si", 0.3333, 0.5, 0.1619], ["Si", 0.5, 0.8333, 0.1619], ["Si", 0.5, 0.3333, 0.1619], ["Si", 0.6667, 0.6667, 0.1619], ["Si", 0.8333, 0.0, 0.1619], ["Si", 0.6667, 0.1667, 0.1619], ["Si", 0.8333, 0.5, 0.1619], ["Si", 0.0, 0.8333, 0.1619], ["Si", 0.0, 0.3333, 0.1619], ["C", 1.0, 0.5, 0.1752], ["C", 0.1667, 0.8333, 0.1752], ["C", 0.0, 0.0, 0.1752], ["C", 0.1667, 0.3333, 0.1752], ["C", 0.3333, 0.6667, 0.1752], ["C", 0.3333, 0.1667, 0.1752], ["C", 0.5, 0.5, 0.1752], ["C", 0.6667, 0.8333, 0.1752], ["C", 0.5, 1.0, 0.1752], ["C", 0.6667, 0.3333, 0.1752], ["C", 0.8333, 0.6667, 0.1752], ["C", 0.8333, 0.1667, 0.1752], ["Si", 1.0, 0.5, 0.2158], ["Si", 0.1667, 0.8333, 0.2158], ["Si", 0.0, 0.0, 0.2158], ["Si", 0.1667, 0.3333, 0.2158], ["Si", 0.3333, 0.6667, 0.2158], ["Si", 0.3333, 0.1667, 0.2158], ["Si", 0.5, 0.5, 0.2158], ["Si", 0.6667, 0.8333, 0.2158], ["Si", 0.5, 1.0, 0.2158], ["Si", 0.6667, 0.3333, 0.2158], ["Si", 0.8333, 0.6667, 0.2158], ["Si", 0.8333, 0.1667, 0.2158], ["C", 0.1667, 0.6667, 0.2293], ["C", 0.3333, 0.0, 0.2293], ["C", 0.1667, 0.1667, 0.2293], ["C", 0.3333, 0.5, 0.2293], ["C", 0.5, 0.8333, 0.2293], ["C", 0.5, 0.3333, 0.2293], ["C", 0.6667, 0.6667, 0.2293], ["C", 0.8333, 0.0, 0.2293], ["C", 0.6667, 0.1667, 0.2293], ["C", 0.8333, 0.5, 0.2293], ["C", 0.0, 0.8333, 0.2293], ["C", 0.0, 0.3333, 0.2293], ["H", 0.1667, 0.6667, 0.2523], ["H", 0.3333, 0.0, 0.2523], ["H", 0.1667, 0.1667, 0.2523], ["H", 0.3333, 0.5, 0.2523], ["H", 0.5, 0.8333, 0.2523], ["H", 0.5, 0.3333, 0.2523], ["H", 0.6667, 0.6667, 0.2523], ["H", 0.8333, 0.0, 0.2523], ["H", 0.6667, 0.1667, 0.2523], ["H", 0.8333, 0.5, 0.2523], ["H", 0.0, 0.8333, 0.2523], ["H", 0.0, 0.3333, 0.2523], ["N", 0.2885, 0.1721, 0.7969], ["Y", 0.2875, 0.1635, 0.7119], ["O", 0.9895, 0.7767, 0.7885], ["O", 0.3204, 0.6574, 0.9649], ["Sc", 0.9203, 0.1628, 0.7109], ["N", 0.6657, 0.9984, 0.6815], ["Y", 0.1376, 0.1787, 0.6465], ["Y", 0.9715, 0.7846, 0.935], ["O", 0.8017, 0.4701, 0.849], ["O", 0.2837, 0.0128, 0.9014], ["N", 0.7003, 0.7187, 0.6861], ["Y", 0.4689, 0.8971, 0.6546], ["N", 0.1297, 0.2787, 0.9611], ["N", 0.6775, 0.8538, 0.7993], ["N", 0.5075, 0.9612, 0.9585], ["O", 0.6982, 0.3489, 0.624], ["Y", 0.1862, 0.4714, 0.9357], ["Sc", 0.8327, 0.6021, 0.8151], ["Sc", 0.7941, 0.9692, 0.6529], ["Y", 0.2711, 0.8385, 0.7102], ["N", 0.9776, 0.062, 0.6811], ["O", 0.0627, 0.4041, 0.842], ["O", 0.2934, 0.3851, 0.9035], ["N", 0.4288, 0.0537, 0.7437], ["Y", 0.1289, 0.8935, 0.8659], ["O", 0.6208, 0.3849, 0.6842], ["Y", 0.1746, 0.2474, 0.8306], ["Y", 0.8486, 0.2547, 0.8148], ["O", 0.7582, 0.4282, 0.9089], ["O", 0.499, 0.041, 0.6198], ["Sc", 0.5213, 0.6369, 0.7947], ["Y", 0.8447, 0.9539, 0.8379], ["O", 0.869, 0.3023, 0.692], ["Y", 0.8671, 0.9007, 0.7701], ["Sc", 0.1664, 0.2276, 0.7679], ["O", 0.6338, 0.5243, 0.7962], ["O", 0.9712, 0.9788, 0.622], ["O", 0.7051, 0.3901, 0.7421], ["O", 0.1111, 0.3059, 0.7312], ["N", 0.8065, 0.6265, 0.9624], ["Y", 0.9346, 0.8572, 0.7046], ["Y", 0.6252, 0.1971, 0.7062], ["N", 0.4164, 0.6543, 0.8348], ["O", 0.4008, 0.3408, 0.7414], ["Y", 0.5402, 0.7502, 0.9432], ["O", 0.654, 0.3221, 0.9657], ["O", 0.5185, 0.6675, 0.7454], ["Y", 0.4361, 0.5868, 0.8799], ["Y", 0.6153, 0.5265, 0.7239], ["N", 0.1469, 0.3689, 0.6272], ["Y", 0.2762, 0.5392, 0.7364], ["N", 0.008, 0.6901, 0.894], ["O", 0.3466, 0.1804, 0.9629], ["N", 0.985, 0.1408, 0.8], ["Y", 0.5723, 0.9676, 0.7656], ["Y", 0.6993, 0.567, 0.653], ["Y", 0.4989, 0.8976, 0.8309], ["O", 0.7663, 0.9879, 0.7376], ["Y", 0.9156, 0.1153, 0.939], ["O", 0.3182, 0.3093, 0.6753], ["Y", 0.4709, 0.2243, 0.647], ["O", 0.3711, 0.7047, 0.909], ["O", 0.0895, 0.0305, 0.7427], ["O", 0.3418, 0.6946, 0.6235], ["O", 0.0088, 0.5468, 0.6218], ["O", 0.648, 0.8403, 0.6232], ["Y", 0.9522, 0.4569, 0.8785], ["Y", 0.5184, 0.2724, 0.7759], ["O", 0.1557, 0.6559, 0.7427], ["O", 0.8209, 0.1964, 0.9675], ["O", 0.1586, 0.8348, 0.9632], ["O", 0.7302, 0.0679, 0.8468], ["Y", 0.6141, 0.4731, 0.9375], ["N", 0.0762, 0.7958, 0.6832], ["N", 0.2684, 0.0998, 0.6229], ["O", 0.936, 0.4906, 0.7958], ["O", 0.0172, 0.5025, 0.9647], ["O", 0.256, 0.8604, 0.8331], ["O", 0.8314, 0.1507, 0.6228], ["O", 0.8593, 0.6919, 0.6211], ["Y", 0.2321, 0.9378, 0.7877], ["O", 0.9624, 0.3253, 0.9154], ["N", 0.6418, 0.647, 0.904], ["O", 0.2658, 0.4705, 0.7835], ["Sc", 0.7892, 0.6101, 0.8797], ["O", 0.4911, 0.5368, 0.9654], ["Y", 0.3262, 0.8746, 0.9305], ["Y", 0.0837, 0.8446, 0.6381], ["Sc", 0.5985, 0.8114, 0.7073], ["O", 0.7395, 0.8787, 0.9661], ["O", 0.3772, 0.8197, 0.7887], ["Y", 0.9147, 0.3521, 0.6465], ["Y", 0.2016, 0.5945, 0.8114], ["O", 0.8651, 0.7543, 0.8463], ["O", 0.8262, 0.7056, 0.7406], ["O", 0.0182, 0.002, 0.9235], ["O", 0.6279, 0.1457, 0.7951], ["N", 0.5014, 0.4885, 0.6271], ["N", 0.4086, 0.0557, 0.6809], ["Sc", 0.834, 0.3715, 0.9436], ["Y", 0.9299, 0.5775, 0.7538], ["N", 0.3759, 0.7061, 0.6922], ["Y", 0.2427, 0.1735, 0.9236], ["Y", 0.35, 0.5301, 0.6533], ["O", 0.0707, 0.0634, 0.8567]]}, "structure_after_r2scan": {"lattice_angstrom": [[9.228, 5.328, 0.0], [-9.228, 5.328, 0.0], [0.0, 0.0, 46.665]], "sites_fractional": [["Si", 0.9968, 0.504, 0.5873], ["Si", 0.1698, 0.8415, 0.5778], ["Si", 0.9928, 0.0019, 0.5868], ["Si", 0.1616, 0.3414, 0.5911], ["Si", 0.3348, 0.6735, 0.5892], ["Si", 0.3217, 0.1563, 0.5882], ["Si", 0.5006, 0.4976, 0.5907], ["Si", 0.6646, 0.8336, 0.5883], ["Si", 0.5031, 0.0047, 0.5857], ["Si", 0.6688, 0.3344, 0.5874], ["Si", 0.8384, 0.6719, 0.5877], ["Si", 0.8291, 0.1651, 0.5874], ["C", 0.1665, 0.6697, 0.5741], ["C", 0.3373, 0.0032, 0.5713], ["C", 0.1618, 0.171, 0.5751], ["C", 0.3333, 0.5042, 0.5764], ["C", 0.4995, 0.8349, 0.5741], ["C", 0.4962, 0.329, 0.5754], ["C", 0.6679, 0.6676, 0.5752], ["C", 0.8284, 0.9994, 0.5733], ["C", 0.6676, 0.1697, 0.5729], ["C", 0.8328, 0.5038, 0.5737], ["C", 0.0003, 0.8385, 0.5729], ["C", 0.997, 0.3369, 0.5747], ["Si", 0.167, 0.6663, 0.5326], ["Si", 0.3351, 0.0014, 0.5316], ["Si", 0.1659, 0.169, 0.5343], ["Si", 0.3338, 0.5006, 0.5349], ["Si", 0.5004, 0.833, 0.5337], ["Si", 0.4989, 0.3325, 0.5344], ["Si", 0.6664, 0.6661, 0.5343], ["Si", 0.8322, 0.0001, 0.5334], ["Si", 0.6672, 0.1673, 0.5331], ["Si", 0.8322, 0.4997, 0.5335], ["Si", 0.9991, 0.8342, 0.5321], ["Si", 0.9993, 0.3336, 0.534], ["C", 0.1667, 0.5, 0.5199], ["C", 0.3333, 0.8333, 0.5199], ["C", 0.1667, 1.0, 0.5199], ["C", 0.3333, 0.3333, 0.5199], ["C", 0.5, 0.6667, 0.5199], ["C", 0.5, 0.1667, 0.5199], ["C", 0.6667, 0.5, 0.5199], ["C", 0.8333, 0.8333, 0.5199], ["C", 0.6667, 1.0, 0.5199], ["C", 0.8333, 0.3333, 0.5199], ["C", 0.0, 0.6667, 0.5199], ["C", 0.0, 0.1667, 0.5199], ["Si", 0.1667, 0.5, 0.4793], ["Si", 0.3333, 0.8333, 0.4793], ["Si", 0.1667, 1.0, 0.4793], ["Si", 0.3333, 0.3333, 0.4793], ["Si", 0.5, 0.6667, 0.4793], ["Si", 0.5, 0.1667, 0.4793], ["Si", 0.6667, 0.5, 0.4793], ["Si", 0.8333, 0.8333, 0.4793], ["Si", 0.6667, 1.0, 0.4793], ["Si", 0.8333, 0.3333, 0.4793], ["Si", 0.0, 0.6667, 0.4793], ["Si", 0.0, 0.1667, 0.4793], ["C", 0.1667, 0.6667, 0.4658], ["C", 0.3333, 0.0, 0.4658], ["C", 0.1667, 0.1667, 0.4658], ["C", 0.3333, 0.5, 0.4658], ["C", 0.5, 0.8333, 0.4658], ["C", 0.5, 0.3333, 0.4658], ["C", 0.6667, 0.6667, 0.4658], ["C", 0.8333, 0.0, 0.4658], ["C", 0.6667, 0.1667, 0.4658], ["C", 0.8333, 0.5, 0.4658], ["C", 0.0, 0.8333, 0.4658], ["C", 0.0, 0.3333, 0.4658], ["Si", 0.1667, 0.6667, 0.4254], ["Si", 0.3333, 0.0, 0.4254], ["Si", 0.1667, 0.1667, 0.4254], ["Si", 0.3333, 0.5, 0.4254], ["Si", 0.5, 0.8333, 0.4254], ["Si", 0.5, 0.3333, 0.4254], ["Si", 0.6667, 0.6667, 0.4254], ["Si", 0.8333, 0.0, 0.4254], ["Si", 0.6667, 0.1667, 0.4254], ["Si", 0.8333, 0.5, 0.4254], ["Si", 0.0, 0.8333, 0.4254], ["Si", 0.0, 0.3333, 0.4254], ["C", 1.0, 0.5, 0.412], ["C", 0.1667, 0.8333, 0.412], ["C", 0.0, 0.0, 0.412], ["C", 0.1667, 0.3333, 0.412], ["C", 0.3333, 0.6667, 0.412], ["C", 0.3333, 0.1667, 0.412], ["C", 0.5, 0.5, 0.412], ["C", 0.6667, 0.8333, 0.412], ["C", 0.5, 1.0, 0.412], ["C", 0.6667, 0.3333, 0.412], ["C", 0.8333, 0.6667, 0.412], ["C", 0.8333, 0.1667, 0.412], ["Si", 1.0, 0.5, 0.3714], ["Si", 0.1667, 0.8333, 0.3714], ["Si", 0.0, 0.0, 0.3714], ["Si", 0.1667, 0.3333, 0.3714], ["Si", 0.3333, 0.6667, 0.3714], ["Si", 0.3333, 0.1667, 0.3714], ["Si", 0.5, 0.5, 0.3714], ["Si", 0.6667, 0.8333, 0.3714], ["Si", 0.5, 1.0, 0.3714], ["Si", 0.6667, 0.3333, 0.3714], ["Si", 0.8333, 0.6667, 0.3714], ["Si", 0.8333, 0.1667, 0.3714], ["C", 0.1667, 0.6667, 0.3579], ["C", 0.3333, 0.0, 0.3579], ["C", 0.1667, 0.1667, 0.3579], ["C", 0.3333, 0.5, 0.3579], ["C", 0.5, 0.8333, 0.3579], ["C", 0.5, 0.3333, 0.3579], ["C", 0.6667, 0.6667, 0.3579], ["C", 0.8333, 0.0, 0.3579], ["C", 0.6667, 0.1667, 0.3579], ["C", 0.8333, 0.5, 0.3579], ["C", 0.0, 0.8333, 0.3579], ["C", 0.0, 0.3333, 0.3579], ["H", 0.1667, 0.6667, 0.335], ["H", 0.3333, 0.0, 0.335], ["H", 0.1667, 0.1667, 0.335], ["H", 0.3333, 0.5, 0.335], ["H", 0.5, 0.8333, 0.335], ["H", 0.5, 0.3333, 0.335], ["H", 0.6667, 0.6667, 0.335], ["H", 0.8333, 0.0, 0.335], ["H", 0.6667, 0.1667, 0.335], ["H", 0.8333, 0.5, 0.335], ["H", 0.0, 0.8333, 0.335], ["H", 0.0, 0.3333, 0.335], ["Si", 0.001, 0.5034, 0.9998], ["Si", 0.1703, 0.8347, 0.9987], ["Si", 0.0029, 0.0002, 0.0074], ["Si", 0.1539, 0.3137, 0.9997], ["Si", 0.3313, 0.6623, 0.9997], ["Si", 0.3403, 0.1669, 0.9986], ["Si", 0.4917, 0.4979, 0.9994], ["Si", 0.675, 0.8428, 0.9997], ["Si", 0.4998, 0.9958, 0.9958], ["Si", 0.6677, 0.3302, 0.0016], ["Si", 0.8151, 0.6534, 0.9963], ["Si", 0.8291, 0.1728, 0.0019], ["C", 0.1676, 0.6686, 0.0131], ["C", 0.3347, 0.9995, 0.0123], ["C", 0.1727, 0.1623, 0.015], ["C", 0.324, 0.491, 0.0128], ["C", 0.5016, 0.8312, 0.0123], ["C", 0.5012, 0.3356, 0.0129], ["C", 0.6609, 0.667, 0.0125], ["C", 0.8379, 0.0071, 0.0145], ["C", 0.6609, 0.1621, 0.0145], ["C", 0.8331, 0.5002, 0.0134], ["C", 0.9942, 0.8266, 0.0107], ["C", 0.9993, 0.3351, 0.0138], ["Si", 0.1674, 0.6672, 0.0536], ["Si", 0.3344, 1.0, 0.053], ["Si", 0.1689, 0.1665, 0.0551], ["Si", 0.3314, 0.4983, 0.0535], ["Si", 0.5, 0.8327, 0.053], ["Si", 0.5001, 0.3336, 0.0536], ["Si", 0.6647, 0.666, 0.0533], ["Si", 0.8336, 0.0015, 0.0551], ["Si", 0.6648, 0.1654, 0.0541], ["Si", 0.8332, 0.5003, 0.0536], ["Si", 0.9989, 0.8314, 0.0538], ["Si", 0.0001, 0.3346, 0.0539], ["C", 0.1667, 0.5, 0.0673], ["C", 0.3333, 0.8333, 0.0673], ["C", 0.1667, 1.0, 0.0673], ["C", 0.3333, 0.3333, 0.0673], ["C", 0.5, 0.6667, 0.0673], ["C", 0.5, 0.1667, 0.0673], ["C", 0.6667, 0.5, 0.0673], ["C", 0.8333, 0.8333, 0.0673], ["C", 0.6667, 1.0, 0.0673], ["C", 0.8333, 0.3333, 0.0673], ["C", 0.0, 0.6667, 0.0673], ["C", 0.0, 0.1667, 0.0673], ["Si", 0.1667, 0.5, 0.1079], ["Si", 0.3333, 0.8333, 0.1079], ["Si", 0.1667, 1.0, 0.1079], ["Si", 0.3333, 0.3333, 0.1079], ["Si", 0.5, 0.6667, 0.1079], ["Si", 0.5, 0.1667, 0.1079], ["Si", 0.6667, 0.5, 0.1079], ["Si", 0.8333, 0.8333, 0.1079], ["Si", 0.6667, 1.0, 0.1079], ["Si", 0.8333, 0.3333, 0.1079], ["Si", 0.0, 0.6667, 0.1079], ["Si", 0.0, 0.1667, 0.1079], ["C", 0.1667, 0.6667, 0.1214], ["C", 0.3333, 0.0, 0.1214], ["C", 0.1667, 0.1667, 0.1214], ["C", 0.3333, 0.5, 0.1214], ["C", 0.5, 0.8333, 0.1214], ["C", 0.5, 0.3333, 0.1214], ["C", 0.6667, 0.6667, 0.1214], ["C", 0.8333, 0.0, 0.1214], ["C", 0.6667, 0.1667, 0.1214], ["C", 0.8333, 0.5, 0.1214], ["C", 0.0, 0.8333, 0.1214], ["C", 0.0, 0.3333, 0.1214], ["Si", 0.1667, 0.6667, 0.1619], ["Si", 0.3333, 0.0, 0.1619], ["Si", 0.1667, 0.1667, 0.1619], ["Si", 0.3333, 0.5, 0.1619], ["Si", 0.5, 0.8333, 0.1619], ["Si", 0.5, 0.3333, 0.1619], ["Si", 0.6667, 0.6667, 0.1619], ["Si", 0.8333, 0.0, 0.1619], ["Si", 0.6667, 0.1667, 0.1619], ["Si", 0.8333, 0.5, 0.1619], ["Si", 0.0, 0.8333, 0.1619], ["Si", 0.0, 0.3333, 0.1619], ["C", 1.0, 0.5, 0.1752], ["C", 0.1667, 0.8333, 0.1752], ["C", 0.0, 0.0, 0.1752], ["C", 0.1667, 0.3333, 0.1752], ["C", 0.3333, 0.6667, 0.1752], ["C", 0.3333, 0.1667, 0.1752], ["C", 0.5, 0.5, 0.1752], ["C", 0.6667, 0.8333, 0.1752], ["C", 0.5, 1.0, 0.1752], ["C", 0.6667, 0.3333, 0.1752], ["C", 0.8333, 0.6667, 0.1752], ["C", 0.8333, 0.1667, 0.1752], ["Si", 1.0, 0.5, 0.2158], ["Si", 0.1667, 0.8333, 0.2158], ["Si", 0.0, 0.0, 0.2158], ["Si", 0.1667, 0.3333, 0.2158], ["Si", 0.3333, 0.6667, 0.2158], ["Si", 0.3333, 0.1667, 0.2158], ["Si", 0.5, 0.5, 0.2158], ["Si", 0.6667, 0.8333, 0.2158], ["Si", 0.5, 1.0, 0.2158], ["Si", 0.6667, 0.3333, 0.2158], ["Si", 0.8333, 0.6667, 0.2158], ["Si", 0.8333, 0.1667, 0.2158], ["C", 0.1667, 0.6667, 0.2293], ["C", 0.3333, 0.0, 0.2293], ["C", 0.1667, 0.1667, 0.2293], ["C", 0.3333, 0.5, 0.2293], ["C", 0.5, 0.8333, 0.2293], ["C", 0.5, 0.3333, 0.2293], ["C", 0.6667, 0.6667, 0.2293], ["C", 0.8333, 0.0, 0.2293], ["C", 0.6667, 0.1667, 0.2293], ["C", 0.8333, 0.5, 0.2293], ["C", 0.0, 0.8333, 0.2293], ["C", 0.0, 0.3333, 0.2293], ["H", 0.1667, 0.6667, 0.2523], ["H", 0.3333, 0.0, 0.2523], ["H", 0.1667, 0.1667, 0.2523], ["H", 0.3333, 0.5, 0.2523], ["H", 0.5, 0.8333, 0.2523], ["H", 0.5, 0.3333, 0.2523], ["H", 0.6667, 0.6667, 0.2523], ["H", 0.8333, 0.0, 0.2523], ["H", 0.6667, 0.1667, 0.2523], ["H", 0.8333, 0.5, 0.2523], ["H", 0.0, 0.8333, 0.2523], ["H", 0.0, 0.3333, 0.2523], ["N", 0.3041, 0.1011, 0.7985], ["Y", 0.259, 0.1377, 0.7096], ["O", 0.999, 0.7054, 0.7874], ["O", 0.3199, 0.6452, 0.9647], ["Sc", 0.9164, 0.0949, 0.7089], ["N", 0.7087, 0.9626, 0.6832], ["Y", 0.147, 0.1558, 0.6457], ["Y", 0.9786, 0.7251, 0.9357], ["O", 0.8207, 0.3942, 0.8484], ["O", 0.2619, 0.9268, 0.9032], ["N", 0.7356, 0.697, 0.683], ["Y", 0.5114, 0.877, 0.654], ["N", 0.1198, 0.2502, 0.965], ["N", 0.6922, 0.785, 0.7999], ["N", 0.4964, 0.9822, 0.9602], ["O", 0.6867, 0.3382, 0.6227], ["Y", 0.2309, 0.4396, 0.9382], ["Sc", 0.851, 0.533, 0.8149], ["Sc", 0.8158, 0.8924, 0.6552], ["Y", 0.3001, 0.799, 0.7107], ["N", 0.017, 0.0135, 0.6832], ["O", 0.0922, 0.3459, 0.8429], ["O", 0.3213, 0.3197, 0.9084], ["N", 0.4623, 0.9926, 0.7447], ["Y", 0.1251, 0.8082, 0.8656], ["O", 0.6273, 0.3424, 0.6837], ["Y", 0.1926, 0.1768, 0.832], ["Y", 0.8692, 0.1952, 0.8159], ["O", 0.7279, 0.3546, 0.9092], ["O", 0.5019, 0.015, 0.6202], ["Sc", 0.535, 0.5648, 0.7947], ["Y", 0.8672, 0.8876, 0.8371], ["O", 0.8897, 0.2616, 0.6946], ["Y", 0.8807, 0.8285, 0.7692], ["Sc", 0.1828, 0.1595, 0.7698], ["O", 0.6534, 0.459, 0.7963], ["O", 0.9692, 0.9837, 0.6213], ["O", 0.7149, 0.3293, 0.7422], ["O", 0.1296, 0.2338, 0.7318], ["N", 0.78, 0.632, 0.9603], ["Y", 0.9599, 0.7972, 0.7041], ["Y", 0.6339, 0.1479, 0.707], ["N", 0.4349, 0.5865, 0.8342], ["O", 0.4133, 0.2775, 0.7423], ["Y", 0.6109, 0.6949, 0.9384], ["O", 0.6776, 0.3258, 0.9668], ["O", 0.5341, 0.605, 0.7438], ["Y", 0.4389, 0.5174, 0.8794], ["Y", 0.625, 0.4625, 0.724], ["N", 0.1469, 0.3496, 0.6281], ["Y", 0.2924, 0.477, 0.7358], ["N", 0.0016, 0.6101, 0.8952], ["O", 0.3564, 0.182, 0.9635], ["N", 0.0056, 0.0773, 0.8018], ["Y", 0.5945, 0.9089, 0.7662], ["Y", 0.701, 0.5263, 0.6503], ["Y", 0.5337, 0.8296, 0.83], ["O", 0.7848, 0.9231, 0.7384], ["Y", 0.9243, 0.0915, 0.9418], ["O", 0.3139, 0.3102, 0.6787], ["Y", 0.4828, 0.1767, 0.6473], ["O", 0.4065, 0.6478, 0.9106], ["O", 0.1065, 0.9616, 0.7446], ["O", 0.3262, 0.6909, 0.6247], ["O", 0.0062, 0.5274, 0.6226], ["O", 0.6579, 0.8333, 0.6235], ["Y", 0.9826, 0.402, 0.8773], ["Y", 0.5314, 0.2008, 0.7752], ["O", 0.1778, 0.6009, 0.7436], ["O", 0.8213, 0.1801, 0.9671], ["O", 0.1695, 0.8335, 0.9632], ["O", 0.7524, 0.9982, 0.8477], ["Y", 0.5663, 0.3812, 0.9358], ["N", 0.0899, 0.7188, 0.6829], ["N", 0.2851, 0.0957, 0.6226], ["O", 0.9556, 0.4237, 0.795], ["O", 0.0019, 0.5086, 0.9642], ["O", 0.2307, 0.7534, 0.832], ["O", 0.8219, 0.1583, 0.622], ["O", 0.8733, 0.6896, 0.6226], ["Y", 0.2432, 0.8641, 0.7875], ["O", 0.9904, 0.3006, 0.9172], ["N", 0.643, 0.5733, 0.9012], ["O", 0.2889, 0.4139, 0.7822], ["Sc", 0.7869, 0.5256, 0.8798], ["O", 0.4717, 0.4956, 0.9634], ["Y", 0.3467, 0.8246, 0.9344], ["Y", 0.1225, 0.7553, 0.6398], ["Sc", 0.6222, 0.7658, 0.7076], ["O", 0.7237, 0.8806, 0.9655], ["O", 0.3993, 0.7663, 0.7905], ["Y", 0.9352, 0.3325, 0.6493], ["Y", 0.221, 0.5376, 0.8109], ["O", 0.8786, 0.6823, 0.8466], ["O", 0.8421, 0.641, 0.7387], ["O", 0.001, 0.9453, 0.9281], ["O", 0.6538, 0.0855, 0.7962], ["N", 0.5089, 0.4908, 0.6268], ["N", 0.4264, 0.0055, 0.6804], ["Sc", 0.8438, 0.3448, 0.942], ["Y", 0.9467, 0.513, 0.7526], ["N", 0.4066, 0.68, 0.6915], ["Y", 0.2302, 0.0873, 0.9249], ["Y", 0.351, 0.5096, 0.6536], ["O", 0.0869, 0.9941, 0.8583]]}, "definitions": "The barrier for holes is the channel's valence edge less the insulator's, and that for electrons is the insulator's conduction edge less the channel's. By our own rule, the glass's valence edge passes over one filled level for every 20 anions, which in oxides usually puts it 0.2 to 0.7 eV under the highest, and with nitrogen can put it further. Its conduction edge passes over up to as many empty levels that are spread over fewer than ten atoms.", "run_times": ["r²SCAN and HSE06 on the channel's crystal (8 atoms): 8 s on 16 vCPUs (Intel Xeon).", "melt, quench and vibrations of the glass with PET-MAD, 6 runs (104 atoms): 663 to 1,874 s each on 4 vCPUs (AMD EPYC, Intel Xeon).", "r²SCAN relaxation of the glass in the DFT code, 6 runs (104 atoms): 215 to 1,528 s each on 16 vCPUs (Intel Xeon).", "levels of the glass in the DFT code, once with HSE06 and twice with dielectric-dependent PBE0, 6 runs (104 atoms): 352 to 509 s each on 16 vCPUs (Intel Xeon).", "melt and quench of the insulator on the channel with PET-MAD, 10 runs (273 atoms): 1,063 to 1,274 s each on 16 vCPUs (AMD EPYC, Intel Xeon).", "r²SCAN relaxation of the stack in the DFT code, 10 runs (369 atoms): 383 to 581 s each on 16 vCPUs (Intel Xeon)."]}